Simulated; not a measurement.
{"formula": "PdCu4Al2", "space_group": "I4/mmm", "property": "Bader charges", "method": {"name": "r²SCAN, with Bader's analysis of the density", "program": "our DFT code", "known_error": "In our tests on over 100 crystals, our DFT code's and VASP's mean charges of an element differed by 0.01 e in the median, and by about 0.3 e at most, in perchlorates, where our DFT code's match a calculation with all the electrons."}, "notes": ["Sites are numbered by element in the order of the structure's list, and are given only where an element's atoms differ by 0.05 e or more.", "A Bader charge is not an oxidation state: in a salt it's usually smaller, and in an alloy it also counts how the atoms share the space.", "Our own script averages the atoms' charges, and gives any maximum of the density on a bond between two like atoms of a non-metal or metalloid to those atoms.", "Electrons between the atoms, as in an electride, count as an atom's unless the density has a maximum there."], "values": {"mean_charges_e": {"Pd": -1.87, "Cu": -0.39, "Al": 1.71}, "charges_of_unlike_sites_e": {"Cu1": -0.69, "Cu2": -0.09}, "mean_basin_volumes_Å3": {"Pd": 21.7, "Cu": 13.2, "Al": 6.9}}, "structure": {"cell": {"a": 3.006, "c": 19.586}, "sites": [["Pd", "2a", 0, 0, 0], ["Cu", "4e", 0, 0, 0.1497], ["Cu", "4e", 0, 0, 0.2836], ["Al", "4e", 0, 0, 0.4207]], "relaxed_in": "r²SCAN", "starting_structure": "a calculated one from the Alexandria database"}, "ground_state": {"method": "r²SCAN", "program": "our DFT code", "energy_above_hull_meV_per_atom": 48, "magnetic_order": "none"}, "notes_on_the_results": {"notes": ["The remaining notes are on the crystal's structure and ground state.", "The crystal's relaxation began in space group Immm with 7 atoms in the primitive cell, and ended within 0.03 Å of the higher symmetry of space group I4/mmm."]}, "run_times": {"this_property": ["Our DFT code, r²SCAN single point with Bader charges (7 atoms, 1,040 k-points): 49 s on 16 vCPUs (Intel Xeon)."]}}